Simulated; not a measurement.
{"formula": "V2O4F", "space_group": "Cc", "property": "magnetic ground state among collinear orders", "method": {"name": "r²SCAN+U (U = 1 eV on V)", "program": "dft", "known_error": "On oxides and halides with a U in our tests, it told rightly whether a magnet has a net moment or is an antiferromagnet in 158 of 184, missed measured ordered moments by 0.3 μB on average, and gave an order to 10 of 11 that really have none. Its competing phases and elements may have used one too. Put on one zero, their energies agreed within 0.13 meV per atom in nine of ten, but about one magnetic run in fifty ended in another state."}, "notes": ["The moments are spins alone, and a site's is that within a sphere whose radius is about 0.4 of its atom's shortest bond.", "A label such as V1 counts that element's sites, in the structure's order.", "A U can give moments to a compound with one d electron that really has none, as it does the metal SrVO₃, and VO₂, whose ions really pair."], "caution": "Some of these results are doubtful; see the notes after them.", "structure": {"cell": {"a": 6.966, "b": 8.7, "c": 7.202, "beta": 114.46}, "sites": [["V", "4a", 0, 0.0245, 0], ["V", "4a", 0.004, 0.3373, 0.728], ["O", "4a", 0.0051, 0.0544, 0.2252], ["O", "4a", 0.2085, 0.4473, 0.8687], ["O", "4a", 0.3005, 0.0581, 0.0699], ["O", "4a", 0.4285, 0.2789, 0.3713], ["F", "4a", 0.0853, 0.2072, 0.5765]], "relaxed_in": "r²SCAN+U (U = 1 eV on V)", "starting_structure": "a calculated one from the Alexandria database"}, "values": {"magnetic_order": "antiferromagnetic", "kind_of_order_is_decided_in_this_method": true, "net_moment_μB_per_formula_unit": 0.0, "site_moments_μB": {"V1": [0.7, -0.7], "O1": [0.12, -0.12]}, "list_of_orders": [{"order": "the ground state's order (spins opposed in none of the V1–V1 pairs at 3.63 Å, half at 5.49 Å and half at 5.57 Å)", "energy_meV_per_magnetic_atom": -3.9}, {"order": "spins opposed in all of the V1–V1 pairs at 3.63 Å, none at 5.49 Å and all at 5.57 Å", "energy_meV_per_magnetic_atom": -3.0}, {"order": "spins opposed in all of the V1–V1 pairs at 3.63 Å, all at 5.49 Å and none at 5.57 Å", "energy_meV_per_magnetic_atom": -2.9}, {"order": "spins opposed in half of the V1–V1 pairs at 3.63 Å, none at 5.49 Å and half at 5.57 Å", "energy_meV_per_magnetic_atom": -1.5}, {"order": "parallel spins", "energy_meV_per_magnetic_atom": 0}]}, "ground_state": {"method": "r²SCAN+U", "program": "dft", "energy_above_hull_meV_per_atom": 61}, "notes_on_the_results": {"notes": ["By their coarse meshes of k-points, the list's energies can be several meV off.", "Spins are parallel out to 3.63 Å, and opposed in half of the V1–V1 pairs at 5.49 Å and in half at 5.57 Å. The spins form alternating (110) layers, 5.1 Å apart. The pairs that O bridges at over 140° are V–O–V at 3.63 Å (152°), all parallel.", "This is the lowest state found from 11 collinear starts. The list's distances and energies, per magnetic atom, are from rougher runs with fewer k-points, on the structure relaxed from parallel spins. With the full k-points, and relaxed only where that promised a gain, this state lies 3.9 meV per magnetic atom below parallel spins. Relaxing this order promised next to no gain, so its structure is the one to which the parallel start relaxed. The list leaves out further states, from −1.3 up. The atoms that count as magnetic here are half of the V.", "The electrons with a U may settle in several states, and this is the lowest that a search found in this cell."]}}